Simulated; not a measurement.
{"formula": "SrCo(AsO4)(OH)", "space_group": "P2_12_12_1", "property": "electronic permittivity and Born charges", "method": {"name": "HSE06 perturbation theory, with the ions held, on the structure from r²SCAN+U (U = 2.3 eV on Co), in its magnetic order", "program": "dft", "known_error": "In our tests of HSE06 on 15 magnetic insulators, beside four in which it gave no value or didn't finish, the electronic permittivity was typically 6% from the measured one, and no crystal's mean error was much over 10%, except in two compounds of Eu, whose values were 20 and 51% too high, but no tested crystal was molecular or hydrogen-bonded."}, "notes": ["The indices and the reflectance, at normal incidence, hold well below the gap and above the vibrations, and the polarisability is by Clausius and Mossotti's relation. A single permittivity is a mean over directions, and the single index and the reflectance follow from the mean electronic permittivity. The principal indices are listed lowest first, and the birefringence is their spread.", "Tensors have x along a and y in the plane of a and b, and a Born tensor is that of the atom at its site's listed position, with a row for each direction of the field. An element's sites are numbered in the structure's order.", "The structure's stability wasn't tested in HSE06.", "The remaining notes are on the crystal's structure and ground state.", "In our tests on oxides, the gap in r²SCAN with a U missed measured ones by 0.5 eV on average, and was about as often too wide as too narrow.", "r²SCAN+U can choose the wrong magnetic order, or give one to a crystal that really has none."], "structure": {"cell": {"a": 6.054, "b": 7.617, "c": 9.223}, "sites": [["Sr", "4a", 0.0264, 0.1358, 0.1675], ["Co", "4a", 0.2434, 0.2582, 0.5062], ["H", "4a", 0.0102, 0.9946, 0.4889], ["As", "4a", 0.0131, 0.6168, 0.6867], ["O", "4a", 0.0033, 0.104, 0.4344], ["O", "4a", 0.0088, 0.9408, 0.9284], ["O", "4a", 0.0673, 0.7876, 0.5751], ["O", "4a", 0.2293, 0.1414, 0.7224], ["O", "4a", 0.2377, 0.6053, 0.797]], "relaxed_in": "r²SCAN+U (U = 2.3 eV on Co)", "starting_structure": "a calculated one from the Materials Project"}, "values": {"electronic_permittivity": 3.17, "refractive_index": 1.78, "principal_refractive_indices": [1.771, 1.776, 1.791], "birefringence": 0.02, "reflectance_below_the_gap": 0.079, "electronic_polarisability_Å3_per_formula_unit": 10.6, "electronic_permittivity_tensor": [[3.15, 0, 0], [0, 3.14, 0], [0, 0, 3.21]], "born_charges_e": [{"site": "Sr", "mean": 2.54, "tensor": [[2.62, 0.04, -0.02], [0.11, 2.34, 0.06], [0.01, -0.14, 2.66]]}, {"site": "Co", "mean": 2.25, "tensor": [[2.29, 0.34, -0.35], [-0.08, 2.14, 0.09], [-0.3, 0.07, 2.31]]}, {"site": "H", "mean": 0.57, "tensor": [[0.27, -0.07, 0.02], [-0.11, 0.95, -0.33], [0.03, -0.29, 0.5]]}, {"site": "As", "mean": 3.44, "tensor": [[3.3, 0.08, -0.03], [0.13, 3.46, 0.23], [-0.05, 0.18, 3.56]]}, {"site": "O1", "mean": -1.59, "tensor": [[-1.64, 0.01, -0.02], [0.07, -1.58, -0.03], [0.02, -0.04, -1.54]]}, {"site": "O2", "mean": -1.87, "tensor": [[-1.43, 0.06, -0.06], [0.02, -2.31, 0.68], [-0.03, 0.61, -1.86]]}, {"site": "O3", "mean": -1.77, "tensor": [[-1.39, -0.17, -0.03], [-0.22, -2.04, 0.43], [-0.02, 0.31, -1.87]]}, {"site": "O4", "mean": -1.79, "tensor": [[-2.05, -0.13, 0.46], [-0.1, -1.48, 0.17], [0.5, 0.17, -1.83]]}, {"site": "O5", "mean": -1.78, "tensor": [[-1.95, 0.03, -0.47], [0.07, -1.48, -0.05], [-0.54, -0.11, -1.92]]}]}, "ground_state": {"method": "r²SCAN+U", "program": "dft", "energy_above_hull_meV_per_atom": 0, "magnetic_order": "antiferromagnetic"}, "run_times": {"this_property": ["HSE06 single point (36 atoms, 8 k-points, spin-polarised): 15 min on 16 vCPUs (Intel Xeon).", "HSE06 DFPT permittivity and Born charges with their ground state (36 atoms, 8 k-points, further k-points of its own for the field's response, spin-polarised): 13 min on 32 vCPUs (Intel Xeon).", "Together these used 11 vCPU-hours."]}}